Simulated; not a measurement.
{"formula": "V6Ni16Si7", "space_group": "Fm-3m", "property": "magnetic moments under pressure", "method": {"name": "r²SCAN, from cells of slightly less and more volume with the shape and atoms relaxed, at 0 K", "program": "dft", "known_error": "In our tests of r²SCAN on three strongly magnetic metals, the net moment's fall with pressure was within 12% of the measured one in two of them, but three times too small in YFe₂, and in 29 crystals whose d ln m/d ln V was 1 or more, another meta-GGA found no magnetic order in half, and typically differed by a factor of two in the rest."}, "notes": ["The remaining notes are on the crystal's structure and ground state.", "r²SCAN can give a metal moments that are too large, or that the real one lacks, and can choose the wrong order."], "caution": "The crystal's structure or ground state is in some doubt; see the notes after the results.", "structure": {"cell": {"a": 10.997}, "sites": [["V", "24e", 0.303, 0, 0], ["Ni", "32f", 0.117, 0.117, 0.117], ["Ni", "32f", 0.3324, 0.3324, 0.3324], ["Si", "4a", 0, 0, 0], ["Si", "24d", 0, 0.25, 0.25]], "relaxed_in": "r²SCAN", "starting_structure": "a calculated one from the Materials Project"}, "values": {"log_moment_slope_with_log_volume": 2.22, "hydrostatic_bulk_modulus_GPa": 202}, "ground_state": {"method": "r²SCAN", "program": "dft", "energy_above_hull_meV_per_atom": 0, "magnetic_order": "ferrimagnetic"}, "notes_on_the_results": {"notes": ["With 2% less and more volume (steps of 0.02 in ln V), and the shape and atoms relaxed, in the same magnetic order, the pressure changes by +4.23 and −3.84 GPa, which is a bulk modulus of 202 GPa.", "The integral of the spin density's size, which is 0.48 μB per atom, changes by −4.54% when squeezed and by +4.33% when stretched, so d ln m/d ln V is 2.22. The net moment changes by −0.165 and +0.140 μB per formula unit.", "The remaining notes are on the crystal's structure and ground state.", "A non-collinear magnetic order, of which none was calculated, is likely to be lower.", "In its magnetic order, a distortion shifts atoms by up to 0.02 Å, which is averaged out in the structure that is given."]}, "run_times": {"this_property": ["r²SCAN relaxation in a fixed cell, 7 runs (29 atoms, 7×7×7 k-mesh, spin-polarised): from 96 s (3 steps) to 5.7 min (4 steps) on 16 vCPUs, summing to 19 min."]}}